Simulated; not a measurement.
{"formula": "La5GeBi2", "space_group": "Pnma", "property": "electric field gradients and quadrupole couplings", "method": {"name": "r²SCAN+rVV10", "program": "dft", "known_error": "In our tests on 74 crystals, none a known magnet or with a U, 83 quadrupole couplings lay typically 10% from the measured ones, but small ones can be far off, and in four salts with nearly degenerate d orbitals Fe's Mössbauer splittings were mostly 1.6 to 3 times too large."}, "notes": ["The gradients are for atoms at rest. Vzz is the tensor's principal value of largest size. A coupling is the size of eQVzz/h, for the isotope's tabulated quadrupole moment Q (Stone, IAEA, INDC(NDS)-0833, 2021, and for Bi arXiv:2503.19488). A site's number counts its element's sites in the structure's order. The gradients are calculated with harder PAW data than usual, which can change the gradients at elements other than Bi by about a tenth.", "Spin–orbit coupling is left out, which can move the gradients at and beside Bi. In our tests it moved some heavy elements' by next to nothing, and Bi's in Bi₂Se₃ by over half.", "The gradients are those of the magnetic state, whose order, uneven filling of the orbitals or slight distortion can give a site a gradient or an asymmetry that the structure's symmetry forbids. Where it makes a site's atoms differ, the largest is given. An NQR line leaves out the hyperfine field of that order, which would split it.", "The remaining notes are on the crystal's structure and ground state.", "r²SCAN+rVV10 can give a metal moments that are too large, or that the real one lacks, and can choose the wrong order."], "caution": "Some of these results are doubtful; see the notes after them.", "values": {"sites": {"La1": {"Vzz_1e21_V_per_m2": 4.75, "asymmetry": 0.98, "isotope": "139La", "quadrupole_coupling_size_MHz": 23.6, "highest_NQR_line_MHz": 4.54}, "La2": {"Vzz_1e21_V_per_m2": 1.34, "asymmetry": 0.11, "isotope": "139La", "quadrupole_coupling_size_MHz": 6.69, "highest_NQR_line_MHz": 1.43}, "La3": {"Vzz_1e21_V_per_m2": -2.72, "asymmetry": 0.07, "isotope": "139La", "quadrupole_coupling_size_MHz": 13.5, "highest_NQR_line_MHz": 2.9}, "La4": {"Vzz_1e21_V_per_m2": -6.61, "asymmetry": 0.77, "isotope": "139La", "quadrupole_coupling_size_MHz": 32.9, "highest_NQR_line_MHz": 6.62}, "Ge": {"Vzz_1e21_V_per_m2": 4.21, "asymmetry": 0.21, "isotope": "73Ge", "quadrupole_coupling_size_MHz": 20.0, "highest_NQR_line_MHz": 3.32}, "Bi": {"Vzz_1e21_V_per_m2": -10.1, "asymmetry": 0.61, "Vzz_axis": "at 45° to its shortest bond (to La)", "isotope": "209Bi", "quadrupole_coupling_size_MHz": 103, "highest_NQR_line_MHz": 16.7}}}, "structure": {"cell": {"a": 12.763, "b": 9.715, "c": 8.454}, "sites": [["La", "4c", -0.0002, 0.25, 0.0327], ["La", "4c", 0.2118, 0.25, 0.3423], ["La", "4c", 0.296, 0.25, 0.8632], ["La", "8d", 0.0604, 0.0483, 0.6844], ["Ge", "4c", 0.4761, 0.25, 0.0953], ["Bi", "8d", 0.175, 0.5071, 0.0721]], "relaxed_in": "r²SCAN+rVV10", "starting_structure": "a guess, made by putting other elements into another crystal's structure, and relaxing or resizing it with learned potentials"}, "ground_state": {"method": "r²SCAN+rVV10", "program": "dft", "energy_above_hull_meV_per_atom": 0, "magnetic_order": "antiferromagnetic", "kind_of_order_is_decided_in_this_method": false}, "notes_on_the_results": {"notes": ["By Löwdin's projections, Bi's p orbital along the axis of Vzz holds 1.26 electrons, and the two across it 1.26 each on average. These counts move charge from anions to cations, so they compare only between sites with like neighbours, and to about 0.03 electron. In our tests an imbalance of under 0.2 electron followed the gradient poorly.", "At La1, La2, La3, La4 and Ge, a coarser mesh of k-points may change the gradient by up to a quarter, or by 0.04 × 10²¹ V/m² where it is small.", "Where the asymmetry is near 1, Vzz's sign and axis say little.", "The remaining notes are on the crystal's structure and ground state.", "The magnetic order is undecided, since the lowest states are too close to rank with confidence."]}, "run_times": {"this_property": ["r²SCAN+rVV10 single point with electric field gradients, with its SCF unconverged, 2 runs (32 atoms, 96 k-points, spin-polarised, 800 eV cutoff): 23 to 41 min each on 32 vCPUs (AMD EPYC).", "r²SCAN+rVV10 single point with electric field gradients, with its SCF unconverged, 2 runs (32 atoms, 72 k-points, spin-polarised, 800 eV cutoff): 73 min to 2.4 h each on 16 vCPUs (Intel Xeon).", "r²SCAN+rVV10 single point with electric field gradients, 2 runs (32 atoms, spin-polarised, 800 eV cutoff): 22 min (72 k-points) and 67 min (96 k-points) on 32 vCPUs.", "r²SCAN+rVV10 single point, with its SCF unconverged (32 atoms, 96 k-points, spin-polarised): 22 min on 16 vCPUs (Intel Xeon).", "r²SCAN+rVV10 single point (32 atoms, 96 k-points, spin-polarised): 38 min on 32 vCPUs (Intel Xeon).", "Together these used 166 vCPU-hours."]}}